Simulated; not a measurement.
{"reaction": "SiH3(CH2Ph) → SiH3 + CH2Ph", "what": "Loss of CH2Ph from (benzyl)silane as a radical, in the gas", "ligands": {"CH2Ph": "benzyl"}, "about": "Each species is calculated as one uncharged molecule in vacuum, in its lowest form found, whatever its form in a real solid, liquid or vapour. Molecules are chosen to fill series, and some have never been made.", "series": ["Loss of X from SiH3X as a radical, in the gas", "Loss of CH2Ph from Si(CH2Ph)Z3 as a radical, in the gas"], "method": {"program": "The DFT code, in Gaussian basis sets, with all electrons and scalar relativity (X2C).", "structures": "Shapes, conformers and spins were searched with the learned potential OrbMol-v2. The lowest few of each spin were then relaxed in PBE0-D3(BJ), which also gave the harmonic vibrations. That used x2c-TZVPPall on C and H, and the energies' basis on other atoms.", "energies": "Single points on those structures, each with a search for lower electronic states, in x2c-TZVPPall (quadruple zeta from K on) with added diffuse functions, and with no counterpoise correction. Open shells are unrestricted, and so is a singlet where that lowers it. Each species has the spin that is lowest in ωB97M-V, which is the main method. ωB97M(2) is a double hybrid.", "CCSD(T)": "On restricted Hartree–Fock orbitals, in x2c-TZVPPall, plus MP2's change on going to x2c-QZVPPall with added diffuse functions. Hf to Hg instead have cc-pwCVTZ-PP and cc-pwCVQZ-PP, with core potentials. The valence is correlated, with any shells just under it, and the rest is frozen. It isn't extrapolated to a complete basis.", "thermal_terms": "An ideal gas at 1 bar, of rigid rotors with PBE0-D3(BJ)'s unscaled harmonic vibrations. The entropy of modes under about 100 cm⁻¹ is damped by Grimme's formula. Only one conformer counts, so entropies and free energies of floppy molecules are rough. All the methods share these terms, and the spin–orbit shift.", "charges_and_bond_orders": "Intrinsic charges and spin populations come from the DFT code's own form of intrinsic atomic orbitals, and bond orders are Wiberg–Mayer indices in similar orbitals.", "spin_orbit_coupling": "Only degenerate radicals' first-order lowering is counted, from their PBE0 orbitals, or for a free atom from the DFT code's built-in PBE atom."}, "check_against_measurements": "On 36 measured main-group bond enthalpies (nearly all to H, halogens or alkyls, and none of them to Ga or In), ωB97M-V is off by a mean of 10 kJ/mol (3.1%), and passes the marks that were set beforehand. Its changes between like molecules are 18% off, and 40 of the 40 clear ones have the right sign. The other methods' mean errors are PBE0-D3(BJ) 4.7% on 39, r²SCAN-D4 5.4% on 39, ωB97M(2) 3.3%, CCSD(T) 3.3% on 38. Cases that the two ωB97M functionals were probably fitted to don't count for those.", "check_of_the_search": "Of 139 random reactions that were searched again, with 2.5 times the effort and other random starts, 0 of 263 species and 2 of 32 saddles came out over 4 kJ/mol lower. The largest fall in a barrier was 41 kJ/mol (13%). The reaction enthalpies moved by a mean of 0.1 kJ/mol (0.04%). That leaves out 1 whose repeat hadn't ended.", "products_less_reactants": {"enthalpy_at_298_K_kJ_per_mol": {"ωB97M-V": 319.5, "PBE0-D3(BJ)": 299.3, "r²SCAN-D4": 280.0, "ωB97M(2)": 321.6, "CCSD(T)": 312.0}, "agreement": "The 5 values agree on its sign. They span 42 kJ/mol, or 13% of ωB97M-V's.", "its_parts_kJ_per_mol": {"ωB97M-V electronic energy": 335.0, "spin–orbit shift": 0.0, "PBE0-D3(BJ) zero-point energy": -19.3, "heating to 298 K": 3.8}, "PBE0-D3(BJ)_entropy_at_298_K_J_per_mol_K": 162, "ωB97M-V_Gibbs_energy_at_1_bar_kJ_per_mol": {"298 K": 271, "500 K": 237, "700 K": 202}, "D3(BJ)_dispersion's_part_of_PBE0's_value_kJ_per_mol": 10.2}, "the_broken_bond_in_PBE0-D3(BJ)": {"ligand": "CH2Ph", "distances_Å": {"Si–C": 1.885}, "bond_order": 0.9, "relaxed_force_constant_N_per_m": 268, "ligand's_intrinsic_charge_e": -0.27, "ligand's_Bader_charge_e": -0.68, "electronic_energy_to_part_the_unrelaxed_fragments_kJ_per_mol": 369, "their_relaxation_afterwards_kJ_per_mol": {"the rest": -1, "the ligand": -54}}, "ceilings_on_the_rate": {"method": "A rough ceiling, as no path was searched: the equilibrium constant, times the rate at which the two products would rejoin if every collision of hard spheres 5 Å across did so, and at most kT/h. A barrier to rejoining, a change of spin or the need to line up makes the real rate lower, perhaps by powers of ten. It's the forward rate alone, in the high-pressure limit, so a small molecule at a reactor's pressure can be far slower, and a surface far faster. The rates aren't checked against measurements, and an error of 10 kJ/mol changes one 8-fold at 300 °C. The methods share their entropies, whose error can be tenfold too, and isn't in the spread.", "200 °C": {"log10_of_the_rate_per_s": {"ωB97M-V": -16.7, "PBE0-D3(BJ)": -14.5, "r²SCAN-D4": -12.4, "ωB97M(2)": -17.0, "CCSD(T)": -15.9}, "spread_across_methods_in_powers_of_ten": 4.6, "in_ωB97M-V": {"set_by": "the products' parting", "ΔH_kJ_per_mol": 320, "log10_of_the_prefactor_of_exp(−ΔH/RT)_per_s": 18.5}}, "300 °C": {"log10_of_the_rate_per_s": {"ωB97M-V": -10.6, "PBE0-D3(BJ)": -8.7, "r²SCAN-D4": -7.0, "ωB97M(2)": -10.8, "CCSD(T)": -9.9}, "spread_across_methods_in_powers_of_ten": 3.8, "in_ωB97M-V": {"set_by": "the products' parting", "ΔH_kJ_per_mol": 319, "log10_of_the_prefactor_of_exp(−ΔH/RT)_per_s": 18.5}}, "400 °C": {"log10_of_the_rate_per_s": {"ωB97M-V": -6.2, "PBE0-D3(BJ)": -4.7, "r²SCAN-D4": -3.2, "ωB97M(2)": -6.4, "CCSD(T)": -5.6}, "spread_across_methods_in_powers_of_ten": 3.2, "in_ωB97M-V": {"set_by": "the products' parting", "ΔH_kJ_per_mol": 318, "log10_of_the_prefactor_of_exp(−ΔH/RT)_per_s": 18.5}}}, "species": [{"species": "SiH3(CH2Ph)", "name": "(benzyl)silane", "formula": "C7H10Si", "spin": "singlet", "starts_relaxed": {"by the learned potential": 24, "by DFT, until clearly higher": 1}, "in_PBE0-D3(BJ)": {"bonds_to_the_centre": [{"ligand": "H", "count": 3, "distances_Å": {"Si–H": 1.486}, "bond_order": 0.96, "relaxed_force_constant_N_per_m": 282, "ligand's_intrinsic_charge_e": -0.12}, {"ligand": "CH2Ph", "count": 1, "distances_Å": {"Si–C": 1.885}, "bond_order": 0.9, "relaxed_force_constant_N_per_m": 268, "ligand's_intrinsic_charge_e": -0.27}], "angles_degrees": {"C–Si–H": [110, 111], "H–Si–H": [109]}, "centre's_charge_e": {"intrinsic": 0.65, "Bader": 2.71}, "dipole_moment_D": 0.57, "highest_filled_level_eV": -6.84, "orbital_gap_eV": 6.52, "zero_point_energy_kJ_per_mol": 376.8, "entropy_at_298_K_J_per_mol_K": 369, "strongest_harmonic_infrared_bands_[cm⁻¹,km/mol]": [[839, 44], [920, 240], [940, 55], [2205, 155], [2222, 163]], "atoms_Å": "Si 0.000 0.000 0.000; H 0.232 -0.652 -1.315; H -0.853 -0.889 0.834; H -0.715 1.284 -0.219; C 2.450 2.604 0.154; C 3.228 3.434 -0.637; C 4.091 2.894 -1.579; C 4.168 1.517 -1.720; C 3.389 0.689 -0.927; C 2.520 1.219 0.024; C 1.650 0.325 0.852; H 1.778 3.036 0.888; H 3.161 4.509 -0.515; H 4.701 3.542 -2.196; H 4.841 1.082 -2.450; H 3.456 -0.387 -1.044; H 1.448 0.772 1.829; H 2.137 -0.636 1.032"}}, {"species": "SiH3", "name": "silyl radical", "formula": "H3Si", "spin": "doublet", "⟨S²⟩_in_ωB97M-V": 0.751, "starts_relaxed": {"by the learned potential": 16, "by DFT, until clearly higher": 3}, "in_PBE0-D3(BJ)": {"bonds_to_the_centre": [{"ligand": "H", "count": 3, "distances_Å": {"Si–H": 1.485}, "bond_order": 0.98, "relaxed_force_constant_N_per_m": 282, "ligand's_intrinsic_charge_e": -0.1}], "angles_degrees": {"H–Si–H": [111]}, "centre's_charge_e": {"intrinsic": 0.3, "Bader": 2.0}, "centre's_intrinsic_spin_population": 1.01, "dipole_moment_D": 0.01, "highest_filled_level_eV": -6.4, "orbital_gap_eV": 3.84, "zero_point_energy_kJ_per_mol": 55.4, "entropy_at_298_K_J_per_mol_K": 217, "strongest_harmonic_infrared_bands_[cm⁻¹,km/mol]": [[746, 54], [925, 114], [2195, 7], [2235, 209]], "atoms_Å": "Si 0.000 0.000 0.000; H 1.078 -0.775 -0.666; H 0.330 1.447 0.047; H -0.283 -0.531 1.358"}}, {"species": "CH2Ph", "name": "benzyl radical", "formula": "C7H7", "smiles": "[CH2]c1ccccc1", "spin": "doublet", "⟨S²⟩_in_ωB97M-V": 0.791}], "run_times": ["search over shapes, conformers and spins, with the learned potential OrbMol-v2, 3 runs (4 to 18 atoms): 11 to 38 s each on 4 vCPUs (AMD EPYC).", "PBE0-D3(BJ) relaxations and vibrations, in the DFT code (18 atoms): 73 s on 8 vCPUs (AMD EPYC).", "single points in four functionals, with PBE0's charges and bond orders, in the DFT code (18 atoms): 94 s on 8 vCPUs (AMD EPYC).", "PBE0-D3(BJ) relaxations and vibrations, in the DFT code, 2 runs (4 to 14 atoms): 10 to 91 s each on 4 vCPUs (AMD EPYC).", "single points in four functionals, with PBE0's charges and bond orders, in the DFT code, 2 runs (4 to 14 atoms): 11 to 86 s each on 4 vCPUs (AMD EPYC).", "CCSD(T) in a triple-zeta basis, and MP2 in a quadruple-zeta one, in the DFT code, 2 runs (14 to 18 atoms): 233 to 287 s each on 16 vCPUs (AMD EPYC).", "CCSD(T) in a triple-zeta basis, and MP2 in a quadruple-zeta one, in the DFT code (4 atoms): 4 s on 4 vCPUs (AMD EPYC).", "PBE0-D3(BJ) single points of the two unrelaxed fragments, in the DFT code (4 atoms): 5 s on 4 vCPUs (AMD EPYC)."]}